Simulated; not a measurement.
{"formula": "Ga4SiO8", "space_group": "C2/m", "property": "point defect", "of": {"defect": "Si on Ga's site", "site": ["Ga", "4i", 0.461, 0, 0.2774]}, "method": {"name": "HSE06 supercell at one k-point, with the atoms held where r²SCAN left them after a search in PBEsol, and corrected for its size", "program": "VASP 6.6.1, with our DFT code for the band gap and the permittivities, and pydefect 0.10.1 for the correction"}, "notes": ["Charges from +1 to −1 were calculated, in a supercell of 78 atoms whose images lie 9.6 Å apart. There, at one mean-value k-point, away from Γ, VASP relaxed twelve defect structures with PBEsol, and then, with r²SCAN, the best at each charge that the defect held. A relaxation stops, often at its first step in the second functional, once it is predicted to gain under 4 meV more in the first or 8 meV in the second, and that gain is counted. One that runs out of steps may have up to 50 meV left. The size correction (after Kumagai and Oba) uses a static permittivity of 8.8 to 12.5 by axis. Of two sites it is on the one that is lowest at a charge of +1, by 0.54 eV in PBEsol. Its other charges were started only there, and on another site its levels may differ.", "Only the nearest neighbours are listed, so longer bonds may be left out.", "The remaining notes are on the crystal's structure and ground state.", "The gap in r²SCAN is typically 20 to 30% too narrow, by our tests."], "caution": "Some of these results are doubtful; see the notes after them.", "values": {"host_band_gap_eV": 4.59, "stable_charges": [1, 0], "transition_levels": [{"charges": "+1/0", "above_valence_band_eV": 4.55, "below_conduction_band_eV": 0.04, "kind": "shallow donor"}]}, "structure": {"cell": {"a": 12.291, "b": 2.942, "c": 9.311, "beta": 126.2}, "sites": [["Ga", "4i", 0.2435, 0, 0.6434], ["Ga", "4i", 0.461, 0, 0.2774], ["Si", "2a", 0, 0, 0], ["O", "4i", 0.1156, 0, 0.7031], ["O", "4i", 0.1523, 0, 0.2066], ["O", "4i", 0.3544, 0, 0.5367], ["O", "4i", 0.4447, 0, 0.0681]], "relaxed_in": "r²SCAN", "starting_structure": "a calculated one from the Alexandria database"}, "ground_state": {"method": "r²SCAN", "program": "our DFT code", "energy_above_hull_meV_per_atom": 65, "magnetic_order": "none"}, "notes_on_the_results": {"notes": ["VASP then ran HSE06 on two of the defect's structures and on the perfect cell, with the atoms held. Those are the states that were stable in r²SCAN or might become so, and the hybrid hasn't tested any other charge. The valence-band top is the perfect cell's highest level, moved by r²SCAN's step from its k-point to the true top, and the gap of 4.6 eV is HSE06's by our DFT code.", "As the Fermi level rises through the gap, the defect's charge goes from +1 to 0. (+1/0) is shallow: no deeper state of its electron was found, and a hydrogen-like model with a calculated band mass of 0.32 free-electron masses binds it by roughly 0.04 eV. No negative state was found to be stable in the gap.", "Counting from the valence-band top, the study from r²SCAN's energies, in the same gap, has (+1/0) shallow, about 0.04 eV from the conduction-band bottom by a hydrogen-like model.", "At a charge of +1, it has 4 O at 1.64 to 1.67 Å, where Ga had 4 O at 1.81 to 1.87 Å.", "In HSE06 some of the charge is in a band at a charge of 0, so that state is left out.", "At a charge of −1 the extra electrons spread widely from each of the search's usual starting structures that settled in PBEsol, whose conduction band lies too low. So four distorted starting structures were relaxed again at a k-point where that band lies 0.96 eV higher. The lowest structure that kept those electrons localised was relaxed in r²SCAN at the usual k-point, and kept them there too.", "These further numbers aren't settled. A state at a charge of 0 isn't counted, since some of the charge is in a band. If it is counted, then by HSE06's own states, at +1 and 0, (+1/0) lies 0.38 eV inside the conduction band. The energy of so spread an electron depends on the cell. At its one k-point, the perfect crystal's lowest empty level lies 0.74 eV above the conduction-band bottom, and the electron gains up to 0.16 eV by exchange with itself.", "A shallow level's depth isn't the hybrid's own, since the model takes its mass and permittivity from the study in r²SCAN. HSE06 often makes so wide a gap too narrow, by a few tenths of an eV or, in the widest, by over 2 eV, so levels may lie further from one edge or both than is given, and one just inside the true gap may be missed."], "on_the_method": {"known_error": "This sort of defect wasn't checked systematically, but donors' levels deeper than 0.1 eV were 0.3 eV from measured ones on average, and anion vacancies' 0.5 eV."}}, "run_times": {"this_property": ["Our DFT code, r²SCAN single point (13 atoms, 81 k-points): 6 s on 4 vCPUs (AMD EPYC).", "Our DFT code, HSE06 single point with band energies (13 atoms, 48 k-points, bands at 1 k-point): 34 s on 16 vCPUs (AMD EPYC).", "Our DFT code, r²SCAN single point with band energies (13 atoms, 144 k-points, bands at 4 k-points): 9 s on 4 vCPUs (AMD EPYC).", "Our DFT code, r²SCAN DFPT Γ-point phonons, permittivity and Born charges with their ground state (13 atoms, 81 k-points, further k-points of its own for the field's response): 24 s on 16 vCPUs (AMD EPYC).", "pydefect, finite-size charge corrections, 13 runs: 2 to 3 s each on 4 vCPUs (AMD EPYC), summing to 29 s.", "Its runs, timed or not, include those on the perfect crystal, and the semilocal search for the defect's structures."]}}